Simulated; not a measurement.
{"series": "hfac* + HCOOH* → Hhfac* + HCOO* (Hhfac is hexafluoroacetylacetone (enol), C5H2O2F6) (hfac is hexafluoroacetylacetonate, C5HO2F6), on the clean faces of conductors", "what_changes": "the face", "about": "These values are gathered from the members' own records, and the series may have further members that aren't given here. A pair of members is compared in the methods that have both. The methods disagree on it if two put it in opposite orders, each by more than any stated margin, and it's otherwise too close to tell if one is within that margin. Signs are counted likewise. A percentage is null where the mean size is within the margin. Agreement between methods doesn't show that they're right.", "quantities": [{"quantity": "the reaction's energy, in eV", "methods_and_checks": ["Plane-wave PAW DFT. rev-vdW-DF2 made the structures and vibrations, from starts that learned potentials proposed, and r²SCAN+rVV10, optB88-vdW and RPBE are single points on those structures. optB88-vdW is close kin to rev-vdW-DF2, so their agreement shows little, and RPBE has no dispersion, so it binds large fragments too weakly. A star marks what is adsorbed. Each fragment is alone in its cell on a clean face, where a film that grows is crowded and rough. Energies are electronic, with no zero-point energy unless they say so. Against 9 binding energies of H, O and small molecules on Ru, Rh and Ir, derived from measurements, the mean absolute error was 0.33 eV (29% of the mean size) in rev-vdW-DF2, 0.49 (43%) in r²SCAN+rVV10, 0.33 (29%) in optB88-vdW and 0.29 (25%) in RPBE. In rev-vdW-DF2, all of them were too strong. RPBE's error is mostly that of NH₃ and two alkanes, which it binds too weakly or not at all. In rev-vdW-DF2, 7 differences between them of over 0.2 eV (0.61 on average) were 25% off, and 100% had the right sign. So rev-vdW-DF2 missed our pass mark (0.2 eV and 25%, with differences under 50% off and 85% right in sign). Trends between faces are barely tested. No measured case had a halogen, a precursor or a large ligand, or was on Mo or a compound."], "members": [{"member": "Cu(111)", "rev-vdW-DF2": -0.26, "r²SCAN+rVV10": -0.07, "optB88-vdW": -0.28, "RPBE": -0.54}, {"member": "Ir(100)", "rev-vdW-DF2": -0.66, "r²SCAN+rVV10": -0.75, "optB88-vdW": -0.67, "RPBE": -0.44}, {"member": "Ir(111)", "rev-vdW-DF2": -0.65, "r²SCAN+rVV10": -0.75, "optB88-vdW": -0.65, "RPBE": -0.51}, {"member": "Ir(211)", "rev-vdW-DF2": -0.79, "r²SCAN+rVV10": -0.95, "optB88-vdW": -0.79, "RPBE": -0.58}, {"member": "Rh(100)", "rev-vdW-DF2": -0.69, "r²SCAN+rVV10": -0.77, "optB88-vdW": -0.69, "RPBE": -0.48}, {"member": "Rh(111)", "rev-vdW-DF2": -0.55, "r²SCAN+rVV10": -0.65, "optB88-vdW": -0.56, "RPBE": -0.41}, {"member": "Rh(211)", "rev-vdW-DF2": -0.68, "r²SCAN+rVV10": -0.71, "optB88-vdW": -0.71, "RPBE": -0.98}, {"member": "Ru(0001)", "rev-vdW-DF2": -0.6, "r²SCAN+rVV10": -0.68, "optB88-vdW": -0.63, "RPBE": -0.49}], "agreement": {"margin": 0.05, "all methods but RPBE": {"on_each_member's_sign": {"agree": 8, "disagree": 0}, "on_each_pair's_order": {"agree": 18, "disagree": 0, "too_close_to_tell": 10}}, "all methods": {"on_each_member's_sign": {"agree": 8, "disagree": 0}, "on_each_pair's_order": {"agree": 9, "disagree": 5, "too_close_to_tell": 14}}, "r²SCAN+rVV10 against rev-vdW-DF2": {"on_each_member's_sign": {"agree": 8, "disagree": 0}, "on_each_pair's_order": {"agree": 19, "disagree": 0, "too_close_to_tell": 9}, "mean_difference": -0.0562, "mean_absolute_difference_as_percent_of_the_mean_size": 17.0, "mean_absolute_difference_in_changes_between_members_as_percent_of_their_mean_size": 61.6}, "optB88-vdW against rev-vdW-DF2": {"on_each_member's_sign": {"agree": 8, "disagree": 0}, "on_each_pair's_order": {"agree": 19, "disagree": 0, "too_close_to_tell": 9}, "mean_difference": -0.0125, "mean_absolute_difference_as_percent_of_the_mean_size": 2.0, "mean_absolute_difference_in_changes_between_members_as_percent_of_their_mean_size": 9.0}, "RPBE against rev-vdW-DF2": {"on_each_member's_sign": {"agree": 8, "disagree": 0}, "on_each_pair's_order": {"agree": 10, "disagree": 4, "too_close_to_tell": 14}, "mean_difference": 0.0563, "mean_absolute_difference_as_percent_of_the_mean_size": 33.0, "mean_absolute_difference_in_changes_between_members_as_percent_of_their_mean_size": 137.1}}}, {"quantity": "the barrier, as the rise from the reactants to the highest of them, the top and the products, in eV", "methods_and_checks": ["Plane-wave PAW DFT. rev-vdW-DF2 made the structures and vibrations, from starts that learned potentials proposed, and r²SCAN+rVV10, optB88-vdW and RPBE are single points on those structures. optB88-vdW is close kin to rev-vdW-DF2, so their agreement shows little, and RPBE has no dispersion, so it binds large fragments too weakly. A star marks what is adsorbed. Each fragment is alone in its cell on a clean face, where a film that grows is crowded and rough. Energies are electronic, with no zero-point energy unless they say so. Against 15 barriers of small molecules on Ru, Rh, Ir and NiAl, derived from measurements (three are those of functionals that match molecular beams, one of them RPBE), the mean absolute error was 0.41 eV (46% of the mean size) in rev-vdW-DF2, 0.50 (55%) in r²SCAN+rVV10, 0.35 (39%) in optB88-vdW and 0.16 (18%) in RPBE. On average rev-vdW-DF2 put the 7 from the gas 0.56 eV (77%) too low, the 5 splittings on the surface 0.29 eV (31%) too low and the 3 recombinations 0.28 eV (22%) too high. In rev-vdW-DF2, 29 differences between them of over 0.2 eV (0.87 on average) were 58% off, and 86% had the right sign. So rev-vdW-DF2 missed our pass mark (0.2 eV and 25%, with differences under 50% off and 85% right in sign). RPBE met it. Trends between faces are barely tested. No measured case had a halogen, a precursor or a large ligand, or was on Mo or a silicide."], "members": [{"member": "Cu(111)", "rev-vdW-DF2": 0.04, "r²SCAN+rVV10": 0.0, "optB88-vdW": 0.08, "RPBE": 0.99}, {"member": "Ir(100)", "rev-vdW-DF2": 0.16, "r²SCAN+rVV10": 0.14, "optB88-vdW": 0.13, "RPBE": 0.45}, {"member": "Ir(111)", "note": "The minimum just before the top, with the reactants side by side, lies 0.11 eV below them apart, so the barrier from there is that much higher.", "rev-vdW-DF2": 0.0, "r²SCAN+rVV10": 0.0, "optB88-vdW": 0.0, "RPBE": 0.0}, {"member": "Ir(211)", "rev-vdW-DF2": 0.41, "r²SCAN+rVV10": 0.4, "optB88-vdW": 0.36, "RPBE": 0.5}, {"member": "Rh(100)", "note": "The minimum just before the top, with the reactants side by side, lies 0.16 eV below them apart, so the barrier from there is that much higher.", "rev-vdW-DF2": 0.0, "r²SCAN+rVV10": 0.0, "optB88-vdW": 0.0, "RPBE": 0.13}, {"member": "Rh(111)", "note": "The minimum just before the top, with the reactants side by side, lies 0.20 eV below them apart, so the barrier from there is that much higher.", "rev-vdW-DF2": 0.0, "r²SCAN+rVV10": 0.0, "optB88-vdW": 0.0, "RPBE": 0.15}, {"member": "Rh(211)", "rev-vdW-DF2": 0.12, "r²SCAN+rVV10": 0.14, "optB88-vdW": 0.04, "RPBE": 0.0}, {"member": "Ru(0001)", "note": "The minimum just before the top, with the reactants side by side, lies 0.11 eV below them apart, so the barrier from there is that much higher.", "rev-vdW-DF2": 0.09, "r²SCAN+rVV10": 0.06, "optB88-vdW": 0.02, "RPBE": 0.23}], "agreement": {"margin": 0.05, "all methods but RPBE": {"on_each_member's_sign": {"agree": 2, "disagree": 0, "too_close_to_tell": 6}, "on_each_pair's_order": {"agree": 11, "disagree": 1, "too_close_to_tell": 16}}, "all methods": {"on_each_member's_sign": {"agree": 2, "disagree": 0, "too_close_to_tell": 6}, "on_each_pair's_order": {"agree": 9, "disagree": 7, "too_close_to_tell": 12}}, "r²SCAN+rVV10 against rev-vdW-DF2": {"on_each_member's_sign": {"agree": 4, "disagree": 0, "too_close_to_tell": 4}, "on_each_pair's_order": {"agree": 19, "disagree": 0, "too_close_to_tell": 9}, "mean_difference": -0.01, "mean_absolute_difference_as_percent_of_the_mean_size": 14.6, "mean_absolute_difference_in_changes_between_members_as_percent_of_their_mean_size": 15.7}, "optB88-vdW against rev-vdW-DF2": {"on_each_member's_sign": {"agree": 2, "disagree": 0, "too_close_to_tell": 6}, "on_each_pair's_order": {"agree": 11, "disagree": 0, "too_close_to_tell": 17}, "mean_difference": -0.0237, "mean_absolute_difference_as_percent_of_the_mean_size": 32.9, "mean_absolute_difference_in_changes_between_members_as_percent_of_their_mean_size": 33.6}, "RPBE against rev-vdW-DF2": {"on_each_member's_sign": {"agree": 3, "disagree": 0, "too_close_to_tell": 5}, "on_each_pair's_order": {"agree": 12, "disagree": 5, "too_close_to_tell": 11}, "mean_difference": 0.204, "mean_absolute_difference_as_percent_of_the_mean_size": 228.0, "mean_absolute_difference_in_changes_between_members_as_percent_of_their_mean_size": 223.8}}}]}